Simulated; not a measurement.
{"formula": "KGaSn2F8", "space_group": "P-1", "property": "band gap", "method": {"name": "HSE06, without phonons or spin–orbit coupling, but for the values that name the coupling", "program": "dft"}, "notes": ["HSE06's band edges were sought on its k-mesh, at points where the ground state's bands lie at or near their edges, and where its own levels pointed to a narrower gap. So a place that symmetry doesn't fix is usually taken from those bands, and is only rough.", "The change that spin–orbit coupling makes to the gap is from HSE06 made self-consistent with it.", "Coordinates of k are in the reciprocal axes of the conventional cell."], "caution": "The crystal's structure or ground state is in some doubt; see the notes after the results.", "values": {"band_gap_eV": 4.82, "gap_type": "indirect", "valence_top_at": "near k = (0.2, −0.2, 0)", "conduction_bottom_at": "zone-boundary point k = (0, 0.5, 0)", "least_direct_gap_eV": 4.92, "least_direct_gap_at": "zone-boundary point k = (0, 0.5, 0)", "band_gap_with_spin_orbit_eV": 4.8, "least_direct_gap_with_spin_orbit_eV": 4.9}, "structure": {"cell": {"a": 5.174, "b": 7.32, "c": 7.414, "alpha": 64.14, "beta": 54.62, "gamma": 74.95}, "sites": [["K", "1a", 0, 0, 0], ["Ga", "1b", 0, 0, 0.5], ["Sn", "2i", 0.4497, 0.4015, 0.2822], ["F", "2i", -0.0807, 0.195, 0.6245], ["F", "2i", 0.1989, 0.8428, 0.6702], ["F", "2i", 0.3871, 0.1445, 0.2361], ["F", "2i", 0.1981, 0.5498, 0.0813]], "relaxed_in": "r²SCAN", "starting_structure": "a calculated one from the Alexandria database"}, "ground_state": {"method": "r²SCAN", "program": "dft", "energy_above_hull_meV_per_atom": 20, "band_gap_eV": 4.09, "band_gap_with_spin_orbit_eV": 4.07, "magnetic_order": "none"}, "notes_on_the_results": {"notes": ["The remaining notes are on the crystal's structure and ground state.", "The crystal's relaxation moved far from the starting structure."], "on_the_method": {"known_error": "In our tests on ten ionic halides to which it gave 4 to 6 eV, HSE06 was 1.1 to 2.6 eV narrower than the measured band gap."}}, "run_times": {"this_property": ["HSE06 single point with band energies, 2 runs (12 atoms, 36 k-points): 19 s (bands at 7 k-points) and 21 s (bands at 2 k-points) on 16 vCPUs (Intel Xeon).", "HSE06+SOC single point with band energies (12 atoms, 36 k-points, bands at 2 k-points): 2.1 min on 16 vCPUs (Intel Xeon).", "Together these used 45 vCPU-minutes."]}}